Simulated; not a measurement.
{"formula": "SrIn2(P2O7)2", "space_group": "C2/c", "property": "Bader charges", "method": {"name": "r²SCAN, with Bader's analysis of the density", "program": "our DFT code", "known_error": "In our tests on over 100 crystals, our DFT code's and VASP's mean charges of an element differed by 0.01 e in the median, and by about 0.3 e at most, in perchlorates, where our DFT code's match a calculation with all the electrons."}, "notes": ["Sites are numbered by element in the order of the structure's list, and are given only where an element's atoms differ by 0.05 e or more.", "A Bader charge is not an oxidation state: in a salt it's usually smaller, and in an alloy it also counts how the atoms share the space.", "Our own script averages the atoms' charges, and gives any maximum of the density on a bond between two like atoms of a non-metal or metalloid to those atoms.", "The remaining notes are on the crystal's structure and ground state.", "The gap in r²SCAN is typically 20 to 30% too narrow, by our tests."], "values": {"mean_charges_e": {"Sr": 1.73, "In": 2.13, "P": 3.88, "O": -1.54}, "charges_of_unlike_sites_e": {"O1": -1.53, "O2": -1.53, "O3": -1.52, "O4": -1.52, "O5": -1.52, "O6": -1.6, "O7": -1.53}, "mean_basin_volumes_Å3": {"Sr": 17.1, "In": 11.5, "P": 2.8, "O": 15.6}}, "structure": {"cell": {"a": 16.398, "b": 6.59, "c": 10.183, "beta": 92.24}, "sites": [["Sr", "4e", 0, 0.2194, 0.25], ["In", "8f", 0.1169, 0.2922, 0.6193], ["P", "8f", 0.0785, 0.302, 0.923], ["P", "8f", 0.1774, 0.0325, 0.3572], ["O", "8f", 0.0061, 0.1587, 0.9023], ["O", "8f", 0.0733, 0.4144, 0.0528], ["O", "8f", 0.0877, 0.4369, 0.803], ["O", "8f", 0.1261, 0.1955, 0.4214], ["O", "8f", 0.1405, 0.0055, 0.7186], ["O", "8f", 0.1613, 0.1723, 0.9383], ["O", "8f", 0.2331, 0.4281, 0.6344]], "relaxed_in": "r²SCAN", "starting_structure": "a calculated one from the Open Quantum Materials Database"}, "ground_state": {"method": "r²SCAN", "program": "our DFT code", "energy_above_hull_meV_per_atom": 0, "magnetic_order": "none"}, "run_times": {"this_property": ["Our DFT code, r²SCAN single point with Bader charges (42 atoms, 72 k-points): 34 s on 16 vCPUs (AMD EPYC)."]}}